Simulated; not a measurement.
{"formula": "LaCuZn2", "space_group": "F-43m", "property": "plasma frequency and Fermi velocity", "method": {"name": "r²SCAN", "program": "The DFT code and BoltzTraP2 26.3.1", "known_error": "In our tests on 28 metals, its plasma frequencies missed the measured ones by 13% in the median and were mostly too high, most of all in the magnets Fe and FeSn, at 1.7 and 2.6 times the measured."}, "notes": ["BoltzTraP2 interpolated the bands from 560 irreducible k-points. The sums over the Fermi surface are at 300 K, without spin–orbit coupling. The plasma frequency is Drude's, unscreened. All electrons are taken to have one mean free path λ, which isn't calculated. Correlations that make electrons heavier are left out."], "structure": {"cell": {"a": 6.756}, "sites": [["La", "4a", 0, 0, 0], ["Cu", "4c", 0.25, 0.25, 0.25], ["Zn", "4b", 0.5, 0.5, 0.5], ["Zn", "4d", 0.75, 0.75, 0.75]], "relaxed_in": "r²SCAN", "starting_structure": "a guess, made by putting other elements into a known structure and scaling its cell"}, "values": {"plasma_frequency_eV": 3.66, "rms_fermi_velocity_1e5_m_per_s": 5.27, "resistivity_times_mean_free_path_1e-16_ohm_m2": 20.4}, "ground_state": {"method": "r²SCAN", "program": "dft", "energy_above_hull_meV_per_atom": 150, "magnetic_order": "none"}, "notes_on_the_results": {"notes": ["On their own k-mesh, these sums have 0.36 states per eV and atom at the Fermi level.", "The remaining notes are on the crystal's structure and ground state.", "Another structure of this formula, one from Alexandria in space group Cmcm, lies 130 meV per atom below the crystal."]}, "run_times": {"this_property": ["r²SCAN single point with band energies, 7 runs (4 atoms, 8×8×8 k-mesh): from 6 s (bands at 45 k-points) to 17 s (bands at 560 k-points) on 4 vCPUs (AMD EPYC), summing to 86 s.", "BoltzTraP2, band interpolation and Boltzmann transport, 4 runs (4 atoms, 4 bands): from 8 s (220 irreducible k-points) to 19 s (560 irreducible k-points) on 4 vCPUs (AMD EPYC), summing to 52 s.", "Together these used 9.2 vCPU-minutes."]}}